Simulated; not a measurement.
{"material": "amorphous SiO₂/largely crystalline HfO₂ with an oxide layer of 50% Nb and 50% Y", "family": "dipole layers between amorphous silica and largely crystalline hafnia", "design": {"dopant": "Nb", "codopant": "Y", "share": 50}, "added_cations_1e14_per_cm2": {"Nb": 3.63, "Y": 3.63}, "method": "Learned potentials made this structure. NEP89 quenched the two films, and PET-MAD relaxed them, and then, with every mass set to 25 u, melted the middle of the stack at 5000 K, held it at 3200 K for 4.5 ps, cooled it to 1400 K in 9 ps and then to 100 K, and relaxed it. r²SCAN at 500 eV (PAW, Γ point, dipole correction) then relaxed it for up to 12 steps, towards 0.12 eV/Å. Atoms tagged 0 stayed where the potentials put them, and those tagged 2 moved as one body. The undoped stacks' and crystalline oxides' values were calculated beforehand in the DFT code, with the same PAW files. A threshold shift is the vacuum step of a blank, which is the same stack with a layer of HfO₂, less this stack's.", "check_against_measurements": "This method missed its check: for six elements, differences between mean shifts were 0.32 V off, where 0.25 was allowed and predicting no change gives 0.44. That supports a large change's direction, and not its size. The other quantities are unchecked. No measured shift was compared for Nb. Measured with Y alone, in other stacks: −0.14 V for 0.1 nm of its oxide, and −0.22 V for 0.7 nm (Zheng et al., IEEE Transactions on Electron Devices, 2022).", "limits": "There is no silicon channel, gate metal or fixed charge, and the layer was put at the interface by hand. The potentials have no explicit long-range electrostatics. PET-MAD's energies favour large dipoles more than r²SCAN's do, so it probably exaggerates differences between layers. The slab's free faces can set its gap. The melt's height is fixed by an assumed volume for each oxide, which the added thickness mostly repeats.", "note": "This is one small glass. Its step scatters from glass to glass by 0.6 to 1.2 V, depending on the layer, so only the mean of many is a prediction. A state's shares are as the DFT code divides it among the atoms, and another division would give other shares.", "zero_of_the_shifts": "The blank only adds HfO₂ to HfO₂, which should shift nothing, yet its vacuum step lies 0.26 ± 0.05 V from that of the stack with no layer, for an unknown cause. So the zero of these shifts is unsure by about that much, and those from the blank were mostly more negative than the measured ones. This layer's mean shift is negative from the blank and positive from the stack with no layer, so the calculation doesn't show which way it moves a threshold.", "threshold_shift_of_all_cells_V": {"mean": -0.158, "standard_error": 0.061, "cells": 126, "mean_from_the_stack_with_no_layer": 0.104}, "r2SCAN": {"vacuum_step_hafnia_less_silica_eV": -1.318, "slab_gap_eV": 3.647, "highest_filled_state_shares": {"O": 0.93, "Si": 0.03, "Hf": 0.0, "Nb": 0.02, "Y": 0.01}, "lowest_empty_state_shares": {"O": 0.31, "Si": 0.0, "Hf": 0.04, "Nb": 0.62, "Y": 0.02}, "threshold_shift_V": 0.55, "largest_force_left_eV_per_angstrom": 0.08, "dopants": {"Nb": {"effective_coordination_number": 4.49, "oxygen_bond_angstrom": 1.908, "share_of_its_oxygens_on_Si": 0.11, "share_of_its_oxygens_on_Hf": 0.5}, "Y": {"effective_coordination_number": 5.72, "oxygen_bond_angstrom": 2.271, "share_of_its_oxygens_on_Si": 0.29, "share_of_its_oxygens_on_Hf": 0.5}}, "Si_O_Si_bridges": 43, "oxygens_on_one_Si": 9, "O_O_bonds": 0}, "structure_from_the_learned_potentials": {"cell_angstrom": [10.5, 10.5, 30.0], "elements": "O Si Si O O Si Si O O Si O O O O O O Si Si O O O O O Si O O O O O Si O O Si Si Si O O O O O Si O Si O O Si O Si O O O O O O Si Si Si O Si O Si O O O O O Si Si Si O O O O O Hf O O O O O Hf O Hf O Hf O O O O Hf O O O O O Hf O Hf Hf O Hf O O Hf Hf O O O O Hf O O Hf O O Hf Hf O Hf Hf O Hf Hf O O O Hf O O O O Hf O Hf O O Hf Hf O O O O O O O O O Nb O O O O Y O Y O O O Nb Y Nb O Nb O O Y O O", "tags": "100010010110110111110011000011111010011100101100100110011100101100100111222212212121221211222221122221211212112212211212111111212112211222111111111111111111111111111111", "positions_angstrom": [[8.533, 5.161, 12.097], [0.858, 0.258, 6.793], [0.683, 7.931, 6.445], [0.767, 7.976, 8.075], [5.997, 2.664, 15.772], [5.648, 7.048, 6.699], [1.409, 3.101, 6.858], [4.213, 7.069, 10.341], [6.904, 7.275, 5.647], [2.624, 7.276, 17.219], [0.603, 1.535, 13.454], [8.52, 2.298, 8.32], [2.566, 0.227, 12.279], [3.366, 1.565, 10.165], [2.857, 6.079, 8.164], [0.813, 1.314, 10.699], [2.267, 4.946, 11.621], [3.82, 1.059, 11.666], [8.855, 7.699, 11.529], [9.98, 9.38, 9.879], [10.346, 3.455, 6.6], [1.143, 9.414, 5.911], [3.363, 6.699, 18.587], [9.275, 9.25, 11.343], [4.306, 6.373, 6.043], [8.108, 4.556, 7.099], [7.948, 8.412, 7.732], [8.141, 2.042, 5.847], [7.932, 10.17, 11.541], [7.659, 2.605, 9.687], [8.842, 8.394, 16.898], [1.947, 3.55, 10.952], [4.913, 6.554, 11.706], [8.178, 8.204, 6.111], [6.532, 0.041, 10.797], [1.36, 10.481, 8.315], [1.685, 6.778, 5.917], [8.174, 3.011, 13.817], [6.32, 9.347, 9.721], [10.46, 9.816, 12.302], [8.206, 0.493, 6.401], [6.148, 6.028, 7.847], [4.779, 3.79, 12.877], [6.993, 0.261, 7.495], [10.199, 1.474, 16.783], [0.966, 0.605, 12.196], [1.627, 2.932, 8.445], [8.802, 3.104, 6.924], [6.623, 1.412, 9.965], [5.395, 8.51, 7.429], [6.852, 3.969, 9.35], [6.264, 3.834, 12.31], [2.218, 8.519, 9.869], [9.749, 0.4, 6.915], [2.838, 5.842, 6.57], [1.905, 2.298, 9.943], [8.062, 6.346, 11.097], [6.465, 6.513, 11.329], [6.639, 9.308, 8.164], [1.596, 1.596, 6.225], [7.909, 3.667, 12.417], [2.412, 4.269, 6.285], [4.695, 7.067, 13.193], [4.065, 2.373, 12.619], [9.667, 7.594, 5.921], [8.064, 9.692, 5.406], [2.769, 6.979, 9.592], [0.899, 9.18, 9.166], [7.376, 5.182, 8.416], [8.288, 6.038, 9.491], [8.431, 2.81, 11.097], [1.852, 6.071, 10.562], [4.603, 6.579, 22.783], [4.273, 8.328, 24.594], [3.124, 10.078, 24.168], [7.082, 4.829, 24.547], [3.261, 4.95, 20.612], [9.526, 8.331, 24.591], [7.124, 10.082, 22.588], [0.74, 3.143, 18.936], [0.461, 1.329, 23.061], [1.397, 8.308, 17.427], [5.717, 4.828, 23.069], [9.156, 4.704, 17.066], [3.127, 3.078, 24.165], [1.83, 4.834, 24.544], [5.993, 4.748, 20.928], [7.13, 6.573, 22.586], [6.123, 8.418, 17.251], [7.517, 10.117, 20.552], [4.6, 3.079, 22.775], [4.599, 10.081, 22.783], [9.852, 6.582, 22.778], [1.828, 1.329, 24.534], [9.525, 4.834, 24.594], [2.213, 10.052, 20.515], [4.041, 4.964, 11.811], [8.38, 6.579, 24.171], [5.715, 1.331, 23.073], [9.523, 1.324, 24.589], [8.379, 3.08, 24.176], [4.006, 1.332, 17.158], [1.875, 3.083, 22.581], [2.076, 3.133, 20.466], [4.755, 4.771, 19.233], [7.131, 3.079, 22.59], [0.735, 1.339, 20.883], [9.851, 3.083, 22.786], [8.602, 1.317, 20.719], [10.065, 1.426, 19.116], [9.845, 10.079, 22.773], [7.084, 8.328, 24.54], [9.868, 4.745, 19.099], [1.875, 10.076, 22.581], [1.879, 6.578, 22.581], [7.384, 3.023, 20.459], [7.415, 6.582, 20.444], [4.27, 1.333, 24.594], [4.928, 8.33, 19.116], [3.127, 6.578, 24.169], [0.746, 6.29, 18.912], [4.686, 1.43, 19.261], [2.048, 6.582, 20.45], [3.495, 3.113, 18.956], [0.715, 4.789, 20.952], [5.99, 8.409, 20.852], [0.466, 4.833, 23.067], [1.694, 5.185, 13.047], [1.832, 8.331, 24.538], [8.493, 8.326, 20.559], [0.799, 8.395, 20.834], [8.378, 10.078, 24.17], [7.081, 1.333, 24.549], [2.579, 10.102, 17.19], [3.315, 8.248, 20.56], [4.272, 4.824, 24.588], [0.465, 8.332, 23.063], [5.713, 8.33, 23.069], [10.295, 3.426, 15.111], [6.007, 1.336, 20.932], [4.675, 4.713, 17.084], [8.505, 4.814, 20.605], [8.637, 6.521, 18.682], [2.609, 6.207, 16.035], [1.162, 10.464, 18.744], [3.715, 8.422, 16.721], [2.374, 3.092, 15.615], [4.343, 3.078, 16.247], [6.978, 6.12, 15.624], [1.933, 0.282, 15.522], [6.254, 10.263, 18.92], [8.692, 2.925, 18.826], [10.105, 8.288, 18.89], [3.713, 10.058, 18.972], [4.848, 6.431, 15.271], [5.992, 3.063, 18.958], [3.269, 1.341, 20.716], [9.847, 6.554, 15.232], [7.477, 9.691, 17.316], [0.986, 5.162, 14.986], [8.555, 6.428, 16.491], [8.817, 10.226, 18.76], [0.886, 1.903, 15.331], [4.499, 4.327, 14.377], [7.5, 0.516, 16.127], [8.288, 2.726, 15.945], [5.183, 0.168, 11.689], [5.903, 6.504, 19.09]]}, "structure_after_r2SCAN": {"cell_angstrom": [10.5, 10.5, 30.0], "elements": "O Si Si O O Si Si O O Si O O O O O O Si Si O O O O O Si O O O O O Si O O Si Si Si O O O O O Si O Si O O Si O Si O O O O O O Si Si Si O Si O Si O O O O O Si Si Si O O O O O Hf O O O O O Hf O Hf O Hf O O O O Hf O O O O O Hf O Hf Hf O Hf O O Hf Hf O O O O Hf O O Hf O O Hf Hf O Hf Hf O Hf Hf O O O Hf O O O O Hf O Hf O O Hf Hf O O O O O O O O O Nb O O O O Y O Y O O O Nb Y Nb O Nb O O Y O O", "tags": "100010010110110111110011000011111010011100101100100110011100101100100111222212212121221211222221122221211212112212211212111111212112211222111111111111111111111111111111", "positions_angstrom": [[8.602, 5.204, 12.012], [0.858, 0.258, 6.793], [0.683, 7.931, 6.445], [0.767, 7.976, 8.075], [6.258, 2.99, 15.798], [5.648, 7.048, 6.699], [1.409, 3.101, 6.858], [4.243, 7.102, 10.232], [6.904, 7.275, 5.647], [3.011, 7.589, 16.934], [0.67, 1.602, 13.328], [8.52, 2.298, 8.32], [2.63, 0.237, 12.237], [3.429, 1.59, 10.136], [2.857, 6.079, 8.164], [0.872, 1.291, 10.64], [2.354, 4.942, 11.597], [3.879, 1.084, 11.641], [8.888, 7.723, 11.48], [9.972, 9.416, 9.848], [10.346, 3.455, 6.6], [1.143, 9.414, 5.911], [3.79, 7.087, 18.312], [9.314, 9.274, 11.33], [4.306, 6.373, 6.043], [8.108, 4.556, 7.099], [7.948, 8.412, 7.732], [8.141, 2.042, 5.847], [7.971, 10.183, 11.557], [7.681, 2.617, 9.678], [9.28, 8.754, 16.565], [1.992, 3.543, 10.953], [4.99, 6.569, 11.551], [8.178, 8.204, 6.111], [6.576, 0.048, 10.807], [1.36, 10.481, 8.315], [1.685, 6.778, 5.917], [8.274, 3.109, 13.731], [6.361, 9.356, 9.728], [10.528, 9.815, 12.264], [8.206, 0.493, 6.401], [6.148, 6.028, 7.847], [4.893, 3.827, 12.765], [6.993, 0.261, 7.495], [10.501, 1.764, 16.602], [1.032, 0.605, 12.139], [1.627, 2.932, 8.445], [8.802, 3.104, 6.924], [6.659, 1.424, 9.989], [5.395, 8.51, 7.429], [6.852, 3.969, 9.35], [6.362, 3.81, 12.168], [2.198, 8.517, 9.887], [9.749, 0.4, 6.915], [2.838, 5.842, 6.57], [1.954, 2.304, 9.926], [8.134, 6.37, 11.002], [6.526, 6.493, 11.138], [6.639, 9.308, 8.164], [1.596, 1.596, 6.225], [8.007, 3.708, 12.317], [2.412, 4.269, 6.285], [4.843, 7.149, 13.014], [4.141, 2.414, 12.579], [9.667, 7.594, 5.921], [8.064, 9.692, 5.406], [2.763, 6.989, 9.571], [0.899, 9.18, 9.166], [7.376, 5.182, 8.416], [8.376, 6.028, 9.411], [8.541, 2.831, 11.028], [1.89, 6.066, 10.56], [5.08, 6.937, 22.448], [4.75, 8.686, 24.259], [3.601, 10.437, 23.833], [7.559, 5.187, 24.213], [3.715, 5.25, 20.254], [10.003, 8.69, 24.256], [7.601, 10.44, 22.254], [1.183, 3.487, 18.614], [0.938, 1.687, 22.727], [1.811, 8.643, 17.138], [6.194, 5.186, 22.735], [9.925, 5.206, 16.713], [3.604, 3.436, 23.831], [2.306, 5.192, 24.209], [6.47, 5.118, 20.608], [7.607, 6.931, 22.252], [6.573, 8.744, 16.944], [7.959, 10.48, 20.218], [5.077, 3.437, 22.44], [5.076, 10.439, 22.449], [10.328, 6.94, 22.444], [2.305, 1.687, 24.199], [10.002, 5.192, 24.26], [2.659, 10.392, 20.184], [4.146, 4.979, 11.694], [8.857, 6.937, 23.836], [6.192, 1.689, 22.738], [10.0, 1.683, 24.255], [8.856, 3.438, 23.842], [4.35, 1.555, 16.884], [2.352, 3.441, 22.247], [2.542, 3.471, 20.106], [5.219, 5.121, 18.91], [7.608, 3.437, 22.255], [1.208, 1.689, 20.553], [10.328, 3.441, 22.451], [9.06, 1.697, 20.365], [10.499, 1.78, 18.785], [10.322, 10.437, 22.438], [7.561, 8.686, 24.205], [10.356, 5.121, 18.802], [2.352, 10.434, 22.246], [2.356, 6.936, 22.247], [7.846, 3.398, 20.134], [7.87, 6.933, 20.123], [4.746, 1.691, 24.259], [5.363, 8.657, 18.809], [3.604, 6.936, 23.834], [1.2, 6.67, 18.617], [5.147, 1.733, 18.912], [2.52, 6.939, 20.138], [3.947, 3.452, 18.453], [1.186, 5.133, 20.614], [6.455, 8.778, 20.517], [0.943, 5.191, 22.732], [1.904, 5.182, 13.059], [2.309, 8.689, 24.204], [8.949, 8.681, 20.241], [1.264, 8.756, 20.499], [8.855, 10.436, 23.835], [7.558, 1.691, 24.214], [3.015, 10.406, 16.854], [3.784, 8.582, 20.308], [4.748, 5.183, 24.254], [0.942, 8.69, 22.728], [6.19, 8.688, 22.735], [10.518, 3.614, 14.785], [6.472, 1.668, 20.599], [5.037, 5.148, 16.827], [8.978, 5.174, 20.3], [9.059, 6.859, 18.364], [2.911, 6.462, 15.817], [1.596, 10.817, 18.42], [4.124, 8.682, 16.36], [2.595, 3.331, 15.528], [4.58, 3.423, 16.15], [7.348, 6.285, 15.454], [2.237, 0.548, 15.246], [6.683, 10.627, 18.579], [9.113, 3.336, 18.446], [10.537, 8.65, 18.575], [4.147, 10.344, 18.678], [5.187, 6.654, 15.077], [6.423, 3.412, 18.677], [3.737, 1.722, 20.336], [10.083, 6.945, 14.797], [7.9, 10.04, 16.985], [1.142, 5.419, 14.978], [8.941, 6.816, 16.182], [9.228, 10.57, 18.441], [1.14, 2.149, 15.118], [4.716, 4.436, 14.249], [7.862, 0.855, 15.798], [8.571, 3.043, 15.806], [5.227, 0.175, 11.696], [6.344, 6.846, 18.78]]}, "run_times": ["melt and quench of 2 cells with the learned potential PET-MAD, 64 runs (168 atoms): 2,430 to 6,181 s each on 4 vCPUs (AMD EPYC, Intel Xeon).", "r²SCAN relaxation, 128 runs (168 atoms): 105 to 1,023 s each on 16 vCPUs (AMD EPYC, Intel Xeon).", "HSE06 single point, 4 runs (168 atoms): 433 to 1,474 s each on 16 vCPUs (AMD EPYC, Intel Xeon)."]}